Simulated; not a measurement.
{"formula": "Pd5InP", "space_group": "P4/mmm", "property": "surface energy and work function", "of": {"face": "(0 0 1)", "terminations": ["2 Pd, with P at 1.40 Å beneath it as cut", "PdIn, with 2 Pd at 2.08 Å beneath it as cut"]}, "method": {"name": "r²SCAN on a slab", "program": "dft", "known_error": "In our r²SCAN tests, work functions were 0.2 eV too low on average and up to 0.7 (37 faces of 16 crystals), and five elements' mean surface energies within 21% of measurement; compounds' are untested."}, "notes": ["The surface stress is rough: in our test on one face of a metal, it went from 0.8 to 1.9 N/m with the mesh and the thickness.", "The cut breaks 25.7 Pd–In (2.87 Å) and 25.7 Pd–Pd (2.87 Å) bonds per nm², for the two new faces together.", "The slab's two sides differ, so its energy and stress are their means, and any pair of numbers is in the order of the terminations.", "The slab is bare and stoichiometric. A learned potential (PET-OMat) chose its cut and starting positions, from which r²SCAN relaxed it, with its middle held. A reconstruction may have been missed, and no other thickness was tried."], "values": {"mean_surface_energy_J_per_m2": 1.43, "work_function_eV": [5.05, 4.42], "mean_tensile_surface_stress_averaged_over_directions_N_per_m": 2.1, "outer_atoms_move_out_from_slab_middle_A": [{"Pd": -0.16}, {"Pd": -0.03, "In": 0.02}]}, "structure": {"cell": {"a": 3.948, "c": 6.962}, "sites": [["Pd", "1a", 0, 0, 0], ["Pd", "4i", 0, 0.5, 0.2988], ["In", "1c", 0.5, 0.5, 0], ["P", "1b", 0, 0, 0.5]], "relaxed_in": "r²SCAN", "starting_structure": "a calculated one from the Materials Project", "slab": {"atoms": 28, "thickness_A": 13.9, "surface_cell": {"a": 5.58, "b": 5.58, "gamma": 90.0}}}, "ground_state": {"method": "r²SCAN", "program": "dft", "energy_above_hull_meV_per_atom": 0, "magnetic_order": "none"}, "notes_on_the_results": {"notes": ["Relaxing doubles the face's cell."]}, "run_times": {"this_property": ["The learned potential PET-OMat, first guess at the structure, which DFT may not use (7 atoms): 9 s on 4 vCPUs (AMD EPYC).", "The learned potential PET-OMat, screening and relaxations of candidate slabs, 3 runs (at most 112 atoms): from 34 s (1 face) to 3.4 min (13 faces) on 16 vCPUs (AMD EPYC), summing to 4.7 min.", "r²SCAN relaxation in a fixed cell, 4 runs (cell with vacuum): from 39 s (28 atoms, 49 k-points, 5 steps) to 2.0 min (56 atoms, 30 k-points, 4 steps) on 16 vCPUs (Intel Xeon), summing to 4.8 min.", "r²SCAN single point, 6 runs: from 15 s (28 atoms, 100 k-points, cell with vacuum) to 1.9 min (56 atoms, 56 k-points, cell with vacuum) on 16 vCPUs, summing to 5.8 min.", "r²SCAN single point, 2 runs (7 atoms): 66 s (1,904 k-points) and 1.7 min (2,100 k-points) on 4 vCPUs (Intel Xeon).", "Together these used 4.3 vCPU-hours.", "These runs were for 4 cuts of its faces together."]}}